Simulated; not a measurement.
{"formula": "MnGa2TeSe3", "space_group": "P1", "property": "surface energy and band edges", "of": {"face": "(1 0 -1)", "terminations": ["Se, with Ga at 0.58 Å, Se at 1.14 Å and Ga at 1.86 Å beneath it as cut", "Se, with Mn at 0.61 Å beneath it as cut"]}, "method": {"name": "r²SCAN+rVV10 on a slab", "program": "dft"}, "notes": ["The cut breaks 2.8 Ga–Se (2.42 Å) and 2.8 Mn–Se (2.54 Å) bonds per nm², for the two new faces together.", "The slab's two sides differ, so its energy and stress are their means, and any pair of numbers is in the order of the terminations.", "The slab is bare and stoichiometric. A learned potential (PET-OMat) chose its cut.", "The values leave out spin–orbit coupling.", "The remaining notes are on the crystal's structure and ground state.", "Without a U, the gap in r²SCAN+rVV10 of a compound with moments on an open d shell can be several times too narrow.", "r²SCAN+rVV10 can choose the wrong magnetic order, or give one to a crystal that really has none."], "caution": "Some of these results are doubtful; see the notes after them.", "values": {"mean_surface_energy_J_per_m2": null, "ionisation_energy_eV": null, "electron_affinity_eV": null}, "structure": {"cell": {"a": 5.723, "b": 5.824, "c": 6.787, "alpha": 113.96, "beta": 114.34, "gamma": 90.85}, "sites": [["Mn", "1a", 0, 0, 0], ["Ga", "1a", 0.5281, 0.4875, 0.012], ["Ga", "1a", 0.7842, 0.2587, 0.5209], ["Te", "1a", 0.3974, 0.8602, 0.2925], ["Se", "1a", 0.156, 0.1219, 0.7491], ["Se", "1a", 0.626, 0.6048, 0.7459], ["Se", "1a", 0.9085, 0.3944, 0.2776]], "relaxed_in": "r²SCAN+rVV10", "starting_structure": "a calculated one from the Open Quantum Materials Database", "slab": {"atoms": 56, "thickness_A": 20.3, "surface_cell": {"a": 5.82, "b": 12.45, "gamma": 90.7}}}, "ground_state": {"method": "r²SCAN+rVV10", "program": "dft", "energy_above_hull_meV_per_atom": 15, "magnetic_order": "antiferromagnetic"}, "notes_on_the_results": {"notes": ["As cut, the slab has an electric field inside, from a polar cut or from charge that passes between its sides, and it wasn't relaxed. Another termination of this face needn't have one. Such a field tilts a slab's levels, and makes its energy depend on its thickness. So its figures are unreliable, and none is given as a value."], "on_the_method": {"known_error": "None applies, since it gives no value."}}, "run_times": {"this_property": ["The learned potential PET-OMat, first guess at the structure, which DFT may not use (14 atoms): 13 s on 4 vCPUs (AMD EPYC).", "The learned potential PET-OMat, screening and relaxations of candidate slabs, 6 runs (at most 96 atoms): from 70 s (1 face) to 4.6 min (14 faces) on 16 vCPUs (AMD EPYC), summing to 13 min.", "r²SCAN+rVV10 single point, 35 runs (spin-polarised): from 14 s (14 atoms, 30 k-points) to 10 min (70 atoms, 40 k-points, cell with vacuum) on 16 vCPUs (AMD EPYC), summing to 1.8 h.", "r²SCAN+rVV10 relaxation in a fixed cell, 2 runs (spin-polarised, cell with vacuum, 10 steps): 74 s (28 atoms, 6 k-points) and 2.7 min (42 atoms, 8 k-points) on 16 vCPUs (AMD EPYC).", "r²SCAN+rVV10 single point with band energies, 2 runs (spin-polarised): 12 s (14 atoms, 24 k-points, bands at 1 k-point) and 3.6 min (42 atoms, 15 k-points, bands at 22 k-points, cell with vacuum) on 16 vCPUs (AMD EPYC).", "HSE06 single point with band energies (14 atoms, 24 k-points, bands at 5 k-points, spin-polarised): 89 s on 16 vCPUs (AMD EPYC).", "HSE06 single point (28 atoms, 6 k-points, spin-polarised, cell with vacuum): 3.8 min on 16 vCPUs (AMD EPYC).", "Together these used 36 vCPU-hours.", "These runs were for 10 cuts of its faces together."]}}